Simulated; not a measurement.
{"material": "amorphous Hf₃₄Ti₂₇La₂₁Ba₁₈ oxide", "family": "amorphous high-κ oxides", "design": {"base": "Hf", "second": "La", "second_percent": 21, "third": "Ti", "third_percent": 27, "fourth": "Ba", "fourth_percent": 18, "nitrogen": 0}, "nominal_atomic_percent": {"Ba": 6.63, "Hf": 12.52, "La": 7.73, "O": 63.17, "Ti": 9.94}, "method": "One cell of this glass, which learned potentials quenched from the melt and DFT then relaxed. One cell's values scatter about the glass's. Springs kept the hot anions from pairing. So fast a quench leaves more disorder than a real glass has, and the composition may really crystallise or unmix. VASP then calculated the cells in r²SCAN+rVV10 at one k-point, without spin. A cell counts as relaxed if no force is over 0.15 eV/Å. A learned potential proposes how the ions follow a strain or a field, and directions in which it slides are pinned. That can leave one cell's modulus a fifth too high. The moduli are Voigt's averages, an upper bound. Neighbours are counted within 1.32 times the cation's usual distance to its three nearest anions, and their means are over the cations. The mean bond length averages each kind of bond's median. The formation energy is from the elements' crystals and molecules, whose runs had their own cutoff and k-meshes, with no correction. The electrons' responses are plain r²SCAN's. The spectrum is of independent electrons on a finer mesh, with the empty bands raised by HSE06's shift. Tauc's line is fitted where α is 30,000 to 200,000 per cm, and no gap is given where it ends well below the cells' lowest transitions. The index is at 633 nm, from ε∞ in a finite field, with that spectrum's dispersion.", "check_against_measurements": {"summary": "Against measurements on dense films and bulk glasses of oxides and oxynitrides, this method's mean error, and its root-mean-square error in a change, were: density 1% low and 5% (45 cases); Young's modulus 18% low and 21% (29 cases); index 1% high and 3% (34 cases); dielectric constant κ 3% low and 37% (76 cases); Tauc gap 13% low and 23% (31 cases, and 1 with no value). Over amorphous materials of all sorts, they were 1% high and 2% for 50 bond lengths, and 1% high and 13% for 53 coordination numbers. No formation energy or thermal conductivity was compared.", "properties": {"density": {"bar": "met", "least_change_taken_as_resolved": "12%"}, "Young's modulus": {"bar": "missed, with an error in a change of 21% (23% among films), against a bar of 11% and 64% for predicting no change", "least_change_taken_as_resolved": "26%"}, "refractive index": {"bar": "missed, with an error in a change of 4.1% among films, against a bar of 3.5% and 19% for predicting no change", "least_change_taken_as_resolved": "7%"}, "dielectric constant κ": {"bar": "missed, with an error in a change of 37% (45% among films), against a bar of 15% and 90% for predicting no change", "least_change_taken_as_resolved": "57%"}, "Tauc gap": {"bar": "missed, with an error in a change of 23%, against a bar of 9% and 39% for predicting no change", "least_change_taken_as_resolved": "26%"}, "mean bond length": {"bar": "missed, with an error in a change of 2.7% among films, against a bar of 2% and 22% for predicting no change", "least_change_taken_as_resolved": "4%"}, "mean coordination number": {"bar": "missed, with an error in a change of 13% (15% among films), against a bar of 10% and 69% for predicting no change", "least_change_taken_as_resolved": "17%"}}}, "atoms_in_the_cell": {"Ba": 6, "Hf": 12, "La": 8, "O": 62, "Ti": 10}, "density_g_per_cm3": 6.4, "youngs_modulus_gpa": 91.415, "mean_coordination": 6.278, "mean_bond_length_angstrom": 2.305, "formation_energy_ev_per_atom": -3.568, "static_dielectric_constant": 18.866, "refractive_index": 2.053, "tauc_gap_ev": 4.645, "bulk_modulus_gpa": 75.084, "shear_modulus_gpa": 35.239, "electronic_dielectric_constant": 4.072, "hse06_gap_between_levels_at_gamma_ev": 4.542, "failures": [], "structure_from_the_learned_potential": {"cubic_cell_side_angstrom": 11.367, "positions_angstrom": {"Ba": [[2.059, 3.496, 4.818], [3.646, 4.445, 8.144], [3.852, 10.425, 4.955], [1.842, 0.454, 8.686], [5.566, 0.421, 7.95], [1.255, 7.301, 3.317]], "Hf": [[5.648, 2.717, 5.174], [9.268, 6.903, 4.907], [5.472, 10.771, 0.594], [9.595, 0.194, 7.687], [0.266, 10.066, 5.551], [2.686, 7.764, 7.137], [1.94, 10.532, 0.867], [3.763, 1.489, 2.378], [6.571, 5.326, 3.464], [9.372, 6.278, 1.433], [7.38, 1.788, 1.795], [4.651, 7.798, 1.425]], "La": [[11.342, 3.013, 1.215], [7.831, 8.523, 10.258], [8.41, 2.086, 10.241], [6.093, 5.099, 10.988], [1.186, 7.761, 10.587], [9.866, 10.195, 1.785], [9.288, 3.143, 4.495], [6.513, 6.241, 6.941]], "O": [[8.356, 5.932, 10.643], [9.515, 11.135, 5.716], [0.384, 0.375, 1.453], [9.281, 1.85, 0.98], [8.138, 5.151, 4.906], [3.694, 0.686, 0.428], [5.694, 0.652, 2.287], [3.799, 9.537, 7.789], [10.527, 8.36, 5.667], [10.269, 5.128, 8.023], [4.018, 2.071, 9.433], [10.763, 1.362, 8.866], [8.735, 7.277, 6.928], [9.224, 8.28, 0.643], [7.305, 0.233, 0.275], [5.468, 7.468, 10.948], [2.077, 5.877, 6.228], [11.277, 10.207, 7.545], [9.994, 7.263, 3.072], [7.431, 5.999, 1.763], [2.639, 11.121, 2.819], [4.799, 8.371, 3.416], [6.385, 10.16, 4.931], [0.833, 8.943, 1.291], [10.98, 5.904, 11.363], [1.59, 2.33, 10.792], [8.962, 9.67, 8.362], [6.253, 8.062, 8.478], [7.108, 1.375, 5.544], [6.932, 3.302, 3.271], [6.136, 4.912, 8.75], [5.404, 4.723, 5.04], [9.663, 2.514, 6.878], [1.871, 4.836, 2.422], [4.149, 1.851, 4.291], [0.922, 3.751, 7.355], [1.913, 8.877, 5.569], [0.617, 7.318, 7.749], [11.268, 10.382, 3.612], [8.512, 0.976, 3.332], [4.665, 2.537, 6.8], [6.354, 9.187, 1.575], [7.916, 0.72, 8.522], [8.326, 9.742, 3.482], [2.848, 6.893, 0.986], [3.769, 9.492, 0.888], [4.862, 5.736, 2.154], [11.135, 2.128, 3.731], [4.084, 3.203, 1.398], [10.083, 7.524, 9.367], [6.867, 3.026, 0.293], [10.84, 5.546, 5.27], [9.864, 4.506, 2.291], [10.129, 3.69, 9.983], [5.466, 10.085, 10.047], [3.104, 7.446, 9.18], [1.631, 10.03, 10.333], [1.394, 0.414, 5.251], [4.395, 6.963, 6.764], [3.388, 4.551, 10.856], [7.192, 7.307, 4.284], [1.906, 2.177, 2.602]], "Ti": [[0.887, 0.692, 3.386], [10.065, 8.352, 7.679], [4.716, 8.56, 9.193], [3.32, 2.57, 10.971], [0.365, 5.661, 6.847], [7.983, 11.249, 4.678], [6.606, 8.915, 3.564], [10.722, 3.189, 8.15], [9.934, 5.624, 9.872], [3.257, 5.047, 1.354]]}}, "structure_relaxed_by_dft": {"cubic_cell_side_angstrom": 11.291, "positions_angstrom": {"Ba": [[1.922, 3.5, 4.66], [3.816, 4.208, 7.903], [3.701, 10.681, 5.089], [2.168, 0.37, 8.613], [5.814, 0.209, 7.871], [1.189, 7.237, 3.423]], "Hf": [[5.698, 2.595, 5.079], [8.876, 7.428, 4.661], [5.308, 10.681, 0.561], [9.693, 0.301, 7.678], [0.293, 10.03, 5.567], [2.694, 7.704, 7.164], [1.765, 10.497, 0.877], [3.625, 1.478, 2.294], [6.462, 5.303, 3.478], [9.287, 6.15, 1.349], [7.304, 1.716, 1.601], [4.41, 7.786, 1.506]], "La": [[11.178, 2.925, 1.02], [7.857, 9.076, 10.122], [8.017, 2.716, 9.84], [6.044, 5.241, 10.965], [1.066, 7.779, 10.509], [9.705, 9.839, 1.927], [9.308, 3.404, 4.481], [6.706, 6.068, 7.088]], "O": [[8.437, 5.42, 10.662], [9.553, 11.117, 5.702], [0.138, 0.348, 1.44], [8.996, 2.117, 0.655], [8.189, 5.448, 4.646], [3.59, 0.678, 0.348], [5.536, 0.657, 2.191], [3.983, 9.397, 7.676], [10.545, 8.257, 5.559], [10.292, 5.104, 7.909], [4.228, 2.0, 9.352], [11.134, 1.323, 8.652], [8.622, 7.349, 6.727], [9.044, 8.122, 0.526], [7.252, 11.271, 0.332], [5.154, 7.4, 10.971], [2.27, 5.939, 6.164], [11.228, 10.077, 7.554], [9.913, 7.268, 2.941], [7.333, 5.891, 1.77], [2.5, 11.074, 2.815], [4.441, 8.501, 3.527], [6.235, 10.364, 4.846], [0.71, 8.883, 1.306], [10.966, 5.869, 11.26], [1.722, 2.438, 10.608], [8.879, 9.65, 8.089], [6.552, 7.711, 8.804], [7.326, 1.456, 5.485], [6.91, 3.264, 3.257], [6.501, 4.465, 8.762], [5.56, 4.58, 5.278], [9.618, 2.482, 7.017], [1.75, 4.776, 2.338], [4.084, 2.045, 4.123], [1.134, 3.772, 7.319], [1.976, 8.909, 5.644], [0.676, 7.283, 7.695], [11.202, 10.228, 3.619], [8.394, 0.609, 3.077], [4.68, 2.065, 6.644], [6.166, 9.103, 1.724], [8.1, 0.721, 8.764], [8.288, 9.291, 3.907], [2.677, 6.866, 1.028], [3.606, 9.474, 0.891], [4.71, 5.745, 2.261], [10.904, 2.1, 3.691], [3.909, 3.232, 1.405], [9.923, 7.464, 9.248], [6.435, 2.908, 0.227], [11.056, 5.22, 5.179], [9.843, 4.461, 2.261], [10.281, 3.611, 9.87], [5.448, 9.889, 9.951], [2.963, 7.582, 9.229], [1.441, 10.063, 10.28], [1.29, 0.511, 5.226], [4.552, 6.845, 7.444], [3.566, 4.6, 10.696], [6.686, 7.294, 4.326], [1.732, 2.129, 2.497]], "Ti": [[0.727, 0.691, 3.336], [10.026, 8.283, 7.566], [4.78, 8.236, 9.085], [3.452, 2.635, 10.819], [0.487, 5.558, 6.758], [8.004, 11.191, 4.66], [6.214, 8.949, 3.629], [10.89, 3.095, 8.147], [9.964, 5.569, 9.755], [3.15, 5.027, 1.324]]}}, "run_times": ["melt and quench on the learned potential PET-MAD-S 1.6 (with VASP's single points, to correct its pressure), 6 runs (98 to 103 atoms): 7,390 to 16,322 s each on 4 vCPUs (AMD EPYC).", "r²SCAN+rVV10 relaxation in VASP, 6 runs (98 to 103 atoms): 760 to 4,528 s each on 16 vCPUs (AMD EPYC, Intel Xeon).", "r²SCAN response to a field in VASP, 4 runs (98 to 103 atoms): 1,628 to 3,076 s each on 16 vCPUs (AMD EPYC, Intel Xeon).", "r²SCAN+rVV10 force constants in VASP, 4 runs (98 to 103 atoms): 680 to 1,403 s each on 16 vCPUs (AMD EPYC).", "r²SCAN+rVV10 elastic constants in VASP, 6 runs (98 to 103 atoms): 1,383 to 3,405 s each on 16 vCPUs (AMD EPYC, Intel Xeon).", "HSE06 levels in VASP, 4 runs (98 to 103 atoms): 306 to 598 s each on 16 vCPUs (AMD EPYC, Intel Xeon).", "r²SCAN optical spectrum in VASP, 4 runs (98 to 103 atoms): 1,056 to 1,752 s each on 16 vCPUs (AMD EPYC)."]}